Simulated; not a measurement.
{"formula": "Sr(BF4)(PF6)", "space_group": "P-62m", "property": "Pockels effect", "method": {"name": "r²SCAN perturbation theory for χ⁽²⁾, the Raman tensors, the Born charges and the vibrations at Γ, in a clamped cell at 0 K and at low optical frequency", "program": "The DFT code, with our own scripts for combining those by Veithen, Gonze and Ghosez's formula", "known_error": "In our tests of χ⁽²⁾, from which the electrons' part follows, on 17 crystals with gaps over 1.5 eV in r²SCAN, a main entry was typically 15% from the one measured with infrared light and at worst 3 times it, in NaNO₂, and small entries were far rougher."}, "notes": ["The electrons' response keeps r²SCAN's own gap, which is about 8.6 eV on its k-mesh, though a mesh can miss the band edges. The electrons' part of r doesn't rest on the vibrations, and is given for its own best directions.", "The remaining notes are on the crystal's structure and ground state.", "The gap of a halide in r²SCAN is typically 25 to 35% too narrow, by our tests."], "values": {"largest_r_pm_per_V": null, "largest_n3r_pm_per_V": null, "largest_n3r_over_the_permittivity_along_the_field_pm_per_V": null, "largest_electrons_part_pm_per_V": 0.01, "refractive_indices_for_light_polarised": {"across c": 1.365, "along c": 1.368}}, "structure": {"cell": {"a": 10.005, "c": 5.909}, "sites": [["Sr", "1a", 0, 0, 0], ["Sr", "2d", "1/3", "2/3", 0.5], ["B", "3g", 0.2485, 0, 0.5], ["P", "3f", 0.5589, 0, 0], ["F", "3f", 0.4006, 0, 0], ["F", "3f", 0.7199, 0, 0], ["F", "6i", 0.1685, 0, 0.3064], ["F", "6k", 0.1312, 0.3955, 0.5], ["F", "12l", 0.1329, 0.6268, 0.1942]], "relaxed_in": "r²SCAN", "starting_structure": "a guess, made by putting other elements into another crystal's structure, and relaxing or resizing it with learned potentials"}, "ground_state": {"method": "r²SCAN", "program": "dft", "energy_above_hull_meV_per_atom": 0, "magnetic_order": "none"}, "notes_on_the_results": {"notes": ["No r is given. A vibration at Γ is imaginary, at 39i cm⁻¹, so in r²SCAN the crystal would distort, unless zero-point motion or heat holds it. The ions' response is given only at a minimum. That vibration's kinetic energy is 99% F. Moving the atoms along the vibration at 39i cm⁻¹ would lower the space group to P-6."]}, "run_times": {"this_property": ["r²SCAN DFPT Raman tensors and χ⁽²⁾ with their ground state (39 atoms, 12 k-points, further k-points of its own for the field's response): 2.8 min on 16 vCPUs (Intel Xeon).", "r²SCAN DFPT Γ-point phonons, permittivity and Born charges with their ground state (39 atoms, 36 k-points, further k-points of its own for the field's response): 2.2 min on 16 vCPUs (AMD EPYC).", "Together these used 79 vCPU-minutes."]}}